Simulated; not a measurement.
{"formula": "BiHfSe", "space_group": "C2/m", "property": "plasma frequency and Fermi velocity", "method": {"name": "r²SCAN+rVV10", "program": "The DFT code and BoltzTraP2 26.3.1", "known_error": "In our tests on 28 metals, its plasma frequencies missed the measured ones by 13% in the median and were mostly too high, most of all in the magnets Fe and FeSn, at 1.7 and 2.6 times the measured."}, "notes": ["BoltzTraP2 interpolated the bands from 1102 irreducible k-points. The sums over the Fermi surface are at 300 K, without spin–orbit coupling. The plasma frequency is Drude's, unscreened. All electrons are taken to have one mean free path λ, which isn't calculated. Correlations that make electrons heavier are left out."], "structure": {"cell": {"a": 14.081, "b": 3.565, "c": 6.533, "beta": 108.86}, "sites": [["Bi", "4i", 0.0129, 0, 0.2579], ["Hf", "4i", 0.353, 0, 0.9367], ["Se", "4i", 0.2838, 0, 0.2672]], "relaxed_in": "r²SCAN+rVV10", "starting_structure": "a calculated one from the Alexandria database"}, "values": {"plasma_frequency_eV": 3.73, "rms_fermi_velocity_1e5_m_per_s": 7.07, "resistivity_times_mean_free_path_1e-16_ohm_m2": 27.4, "lowest_plasma_frequency_eV": 1.75, "highest_plasma_frequency_eV": 4.94, "resistivity_times_mean_free_path_along_best_axis_1e-16_ohm_m2": 16.8, "resistivity_times_mean_free_path_along_worst_axis_1e-16_ohm_m2": 82.6}, "ground_state": {"method": "r²SCAN+rVV10", "program": "dft", "energy_above_hull_meV_per_atom": 82, "magnetic_order": "none"}, "notes_on_the_results": {"notes": ["The plasma frequency is 4.94 eV at 2° from c, 3.79 along b and 1.75 at 2° from the normal to the bc plane, with a root mean square of 3.73. On their own k-mesh, these sums have 0.28 states per eV and atom at the Fermi level.", "The resistivity times λ is 16.8 × 10⁻¹⁶ Ω m² at 3° from c, 26.3 along b and 82.6 at 3° from the normal to the bc plane, with a harmonic mean of 27.4.", "The remaining notes are on the crystal's structure and ground state.", "Spin–orbit coupling takes the ground state's density of states at the Fermi level from 0.26 to 0.32 per eV per atom."]}, "run_times": {"this_property": ["r²SCAN+rVV10 single point with band energies, 5 runs (6 atoms, 288 k-points): from 9 s (bands at 320 k-points) to 31 s (bands at 1,102 k-points) on 16 vCPUs, summing to 88 s.", "BoltzTraP2, band interpolation and Boltzmann transport, 3 runs (6 atoms, 3 bands): from 3 s (144 irreducible k-points) to 7 s (1,102 irreducible k-points) on 4 vCPUs (Intel Xeon), summing to 15 s.", "Together these used 24 vCPU-minutes."]}}